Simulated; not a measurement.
{"formula": "LaB6", "space_group": "Pm-3m", "property": "the elastic constants, and the bulk, shear and Young's moduli", "method": {"name": "small strains, starting from the crystal as relaxed in rev-vdW-DF2", "program": "VASP 6.6.1", "run_in": "rev-vdW-DF2", "as_run": ["VASP strained the relaxed crystal, in rev-vdW-DF2."], "in_general": "The cell is strained slightly along each independent direction, its atoms are relaxed, and the elastic constants are read from the stresses, in the ground state's own method and magnetic order. The moduli are Hill's means for a dense polycrystal at 0 K. They say how a perfect crystal gives at first, and nothing of when it yields or breaks. Our DFT code, VASP or ABINIT gives the forces and stresses, and our own scripts fit the constants to them. Outside our DFT code they also relax the atoms, and they correct VASP's stress for its cutoff."}, "notes": ["VASP strained the relaxed crystal, in rev-vdW-DF2."], "values": {"bulk_modulus_in_GPa": 177, "shear_modulus_in_GPa": 132, "Young's_modulus_in_GPa": 318}, "structure": {"cell": {"a": 4.144}, "sites": [["La", "1a", 0, 0, 0], ["B", "6f", 0.1994, 0.5, 0.5]], "relaxed_in": "rev-vdW-DF2", "starting_structure": "a measured one from the Crystallography Open Database"}, "notes_on_the_results": {"notes": ["Elastic constants in GPa (atoms relaxed under strains of about 2%): C₁₁ = 477, C₁₂ = 27.7, C₄₄ = 91.2.", "A polycrystal, by Hill's mean: bulk modulus 177 GPa, shear modulus 132 GPa, Young's modulus 318 GPa, Poisson's ratio 0.20."]}, "run_times": {"this_calculation": ["The learned potential PET-OMat, finite-difference Hessian to precondition DFT's relaxation, 2 runs (7 atoms): 12 s each on 4 vCPUs (AMD EPYC).", "VASP, rev-vdW-DF2 relaxation in a fixed cell for the elastic constants, 2 runs (7 atoms, 16×16×16 k-mesh, 3 steps): 4.2 to 4.5 min each on 16 vCPUs.", "Together these used 2.3 vCPU-hours."]}}